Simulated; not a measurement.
{"formula": "Hf4CN3", "space_group": "Pm-3m", "property": "surface energy and work function", "of": {"face": "(2 1 0)", "terminations": ["half a plane of Hf2N2, with Hf2CN at 1.02 Å beneath it as cut", "half a plane of Hf2N2, with Hf2CN at 1.02 Å beneath it as cut"]}, "method": {"name": "r²SCAN on a slab", "program": "dft", "known_error": "In our r²SCAN tests, work functions were 0.2 eV too low on average and up to 0.7 (37 faces of 16 crystals), and five elements' mean surface energies within 21% of measurement; compounds' are untested."}, "notes": ["The surface stress is rough: in our test on one face of a metal, it went from 0.8 to 1.9 N/m with the mesh and the thickness.", "The cut leaves half of one plane on each side, and a face that ends in a whole plane can have very different values.", "The cut breaks 43.1 Hf–Hf (3.22 Å), 19.4 Hf–N (2.28 Å) and 6.5 Hf–C (2.28 Å) bonds per nm², for the two new faces together.", "The slab's two sides end in the same planes, but their atoms may lie differently, so its energy and stress are their means, and any pair of numbers has one for each.", "The slab is bare and stoichiometric. A learned potential (PET-OMat) chose its cut and starting positions, from which r²SCAN relaxed it, with its middle held. A reconstruction may have been missed, and no other thickness was tried.", "The values leave out spin–orbit coupling."], "values": {"mean_surface_energy_J_per_m2": 2.6, "work_function_eV": [2.76, 2.65], "mean_tensile_surface_stress_averaged_over_directions_N_per_m": 2.4, "outer_atoms_move_out_from_slab_middle_A": [{"Hf": -0.18, "N": -0.04}, {"Hf": -0.12, "N": -0.05}]}, "structure": {"cell": {"a": 4.554}, "sites": [["Hf", "1a", 0, 0, 0], ["Hf", "3c", 0, 0.5, 0.5], ["C", "1b", 0.5, 0.5, 0.5], ["N", "3d", 0.5, 0, 0]], "relaxed_in": "r²SCAN", "starting_structure": "a calculated one from the Alexandria database", "slab": {"atoms": 40, "thickness_A": 10.2, "surface_cell": {"a": 4.55, "b": 10.18, "gamma": 90.0}}}, "ground_state": {"method": "r²SCAN", "program": "dft", "energy_above_hull_meV_per_atom": 13, "magnetic_order": "none"}, "notes_on_the_results": {"notes": ["Another cut of this face gives 2.53 J/m², as the mean of its two sides."]}, "run_times": {"this_property": ["The learned potential PET-OMat, first guess at the structure, which DFT may not use (8 atoms): 11 s on 4 vCPUs (AMD EPYC).", "The learned potential PET-OMat, screening and relaxations of candidate slabs, 3 runs (at most 112 atoms): from 20 s (1 face) to 74 s (7 faces) on 16 vCPUs, summing to 2.0 min.", "r²SCAN relaxation in a fixed cell, 4 runs (cell with vacuum): from 27 s (24 atoms, 64 k-points, 7 steps) to 2.0 min (40 atoms, 32 k-points, 6 steps) on 16 vCPUs (AMD EPYC), summing to 5.0 min.", "r²SCAN single point, 4 runs (cell with vacuum): from 28 s (24 atoms, 144 k-points) to 1.8 min (40 atoms, 72 k-points) on 16 vCPUs (AMD EPYC), summing to 4.7 min.", "r²SCAN single point, 3 runs (8 atoms): from 22 s (2,160 k-points) to 75 s (2,304 k-points) on 4 vCPUs (AMD EPYC), summing to 2.9 min.", "Together these used 3.3 vCPU-hours.", "These runs were for 4 cuts of its faces together."]}}